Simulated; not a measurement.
{"formula": "MgTe", "space_group": "F-43m", "property": "point defect", "of": {"defect": "interstitial Mg"}, "method": {"name": "HSE06 supercell at one k-point, with the atoms held where r²SCAN+rVV10 left them after a search in PBEsol, and corrected for its size", "program": "VASP 6.6.1, with our DFT code for the band gap and the permittivities, and pydefect 0.10.1 for the correction", "known_error": "This sort of defect wasn't checked systematically, but donors' levels deeper than 0.1 eV were 0.3 eV from measured ones on average, and anion vacancies' 0.5 eV."}, "notes": ["Charges from +2 to −2 were calculated, in a supercell of 54 atoms whose images lie 13.7 Å apart. There, at one mean-value k-point, away from Γ, VASP relaxed 15 defect structures with PBEsol, and then, with r²SCAN+rVV10, the best at each charge that the defect held. A relaxation stops, often at its first step in the second functional, once it is predicted to gain under 4 meV more in the first or 8 meV in the second, and that gain is counted. One that runs out of steps may have up to 50 meV left. The size correction (after Kumagai and Oba) uses a static permittivity of 7.2.", "The study in r²SCAN has these doubts. A charge more negative than 0 would be unusual for this defect, and isn't counted. Its last electrons may be trapped on the host's atoms beside it. Whether a charge more negative than 0 is stable isn't known, since that turns on an energy that this method can't give. The hybrid ran only on its structures, so a level beside a charge of −1 isn't settled here either.", "Only the nearest neighbours are listed, so longer bonds may be left out.", "The remaining notes are on the crystal's structure and ground state.", "The gap in r²SCAN+rVV10 is typically 20 to 30% too narrow, by our tests.", "With spin–orbit coupling a gap in r²SCAN+rVV10 is usually too narrow, so it needn't be nearer the real one than the gap without."], "caution": "Some of these results are doubtful; see the notes after them.", "structure": {"cell": {"a": 6.441}, "sites": [["Mg", "4a", 0, 0, 0], ["Te", "4c", 0.25, 0.25, 0.25]], "relaxed_in": "r²SCAN+rVV10", "starting_structure": "a calculated one from the Open Quantum Materials Database"}, "values": {"host_band_gap_eV": 3.33, "stable_charges": [2, 1, 0], "further_charges_may_be_stable": true, "transition_levels": [{"charges": "+2/+1", "above_valence_band_eV": 2.47, "below_conduction_band_eV": 0.86}, {"charges": "+1/0", "above_valence_band_eV": 2.7, "below_conduction_band_eV": 0.63}]}, "ground_state": {"method": "r²SCAN+rVV10", "program": "our DFT code", "energy_above_hull_meV_per_atom": 0, "magnetic_order": "none"}, "notes_on_the_results": {"notes": ["VASP then ran HSE06 on five of the defect's structures and on the perfect cell, with the atoms held. Those are the states that were stable in r²SCAN or might become so, and the hybrid hasn't tested any other charge. The valence-band top is the perfect cell's highest level, moved by r²SCAN's step from its k-point to the true top, and the gap of 3.3 eV is HSE06's by our DFT code. These values leave out spin–orbit coupling, which narrows the ground state's gap by 0.26 eV.", "As the Fermi level rises through the gap, the defect's charge goes from +2 to +1, then 0. (+2/+1) lies 2.47 eV above the valence-band top and 0.86 eV below the conduction-band bottom. (+1/0) lies 2.70 eV above the valence-band top and 0.63 eV below the conduction-band bottom. No negative state was found to be stable in the gap (though the crossing (0/−1) lies only 0.13 eV inside the conduction band).", "Counting from the valence-band top, the study from r²SCAN+rVV10's energies, in the same gap, has (+2/+1) at 2.47 eV; (+1/0) at 2.77 eV; (0/−1) at 3.32 eV. Not all of that study's levels are settled.", "At a charge of +2, it has 4 Te at 2.77 Å and 2 Mg at 3.38 Å. At a charge of +1, with one unpaired electron and 48% of the atoms' spin on one Mg, it has 4 Mg at 3.00 Å and 6 Te at 3.09 to 3.30 Å. At a charge of 0, it has 4 Mg at 2.88 to 2.95 Å and 6 Te at 3.13 to 3.39 Å.", "The charge +1 is stable by only 0.11 eV, which is within this method's error, so it may not be stable at all. HSE06 often makes so wide a gap too narrow, by a few tenths of an eV or, in the widest, by over 2 eV, so levels may lie further from one edge or both than is given, and one just inside the true gap may be missed."]}, "run_times": {"this_property": ["Our DFT code, r²SCAN single point, 2 runs (2 atoms): 3 s (5×5×5 k-mesh) and 4 s (8×8×8 k-mesh) on 4 vCPUs (Intel Xeon).", "Our DFT code, r²SCAN single point with band energies, 3 runs (2 atoms): from 3 s (5×5×5 k-mesh, bands at 11 k-points) to 6 s (7×7×7 k-mesh, bands at 4 k-points) on 4 vCPUs, summing to 13 s.", "Our DFT code, HSE06 single point (2 atoms, 4×4×4 k-mesh): 6 s on 16 vCPUs (AMD EPYC).", "Our DFT code, r²SCAN DFPT Γ-point phonons, permittivity and Born charges with their ground state (2 atoms, 5×5×5 k-mesh, further k-points of its own for the field's response): 11 s on 4 vCPUs (AMD EPYC).", "pydefect, finite-size charge corrections, 19 runs: 2 to 3 s each on 4 vCPUs, summing to 41 s.", "Its runs, timed or not, include those on the perfect crystal, and the semilocal search for the defect's structures."]}}